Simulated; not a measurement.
{"formula": "Sc2Mg5Zn", "space_group": "Amm2", "property": "electric field gradients and quadrupole couplings", "method": {"name": "r²SCAN", "program": "dft", "known_error": "In our tests on 74 crystals, 83 quadrupole couplings of various elements lay typically 10% from the measured ones, and within 25% four times in five, though small ones can be far off."}, "notes": ["The gradients are for atoms at rest. Vzz is the tensor's principal value of largest size. A coupling is the size of eQVzz/h, for the isotope's tabulated quadrupole moment Q (Stone, IAEA, INDC(NDS)-0833, 2021). A site's number counts its element's sites in the structure's order."], "caution": "Some of these results are doubtful; see the notes after them.", "structure": {"cell": {"a": 4.948, "b": 6.185, "c": 11.187}, "sites": [["Sc", "2a", 0, 0, 0], ["Sc", "2b", 0.5, 0, 0.3552], ["Mg", "2a", 0, 0, 0.514], ["Mg", "4d", 0, 0.2474, 0.7598], ["Mg", "4e", 0.5, 0.2493, 0.6026], ["Zn", "2b", 0.5, 0, 0.8543]], "relaxed_in": "r²SCAN", "starting_structure": "a calculated one from the Open Quantum Materials Database"}, "values": {"sites": {"Sc1": {"Vzz_1e21_V_per_m2": 0.82, "asymmetry": 0.73, "Vzz_axis": "along a", "isotope": "45Sc", "quadrupole_coupling_size_MHz": 4.38, "highest_NQR_line_MHz": 0.884}, "Sc2": {"Vzz_1e21_V_per_m2": 1.27, "asymmetry": 0.46, "Vzz_axis": "along a", "isotope": "45Sc", "quadrupole_coupling_size_MHz": 6.77, "highest_NQR_line_MHz": 1.42}, "Mg1": {"Vzz_1e21_V_per_m2": 0.78, "asymmetry": 0.54, "isotope": "25Mg", "quadrupole_coupling_size_MHz": 3.74, "highest_NQR_line_MHz": 1.07}, "Mg2": {"Vzz_1e21_V_per_m2": -0.69, "asymmetry": 0.59, "isotope": "25Mg", "quadrupole_coupling_size_MHz": 3.3, "highest_NQR_line_MHz": 0.936}, "Mg3": {"Vzz_1e21_V_per_m2": 0.95, "asymmetry": 0.47, "isotope": "25Mg", "quadrupole_coupling_size_MHz": 4.59, "highest_NQR_line_MHz": 1.32}, "Zn": {"Vzz_1e21_V_per_m2": 2.22, "asymmetry": 0.51, "isotope": "67Zn", "quadrupole_coupling_size_MHz": 6.55, "highest_NQR_line_MHz": 1.88}}}, "ground_state": {"method": "r²SCAN", "program": "dft", "energy_above_hull_meV_per_atom": 54, "magnetic_order": "none"}, "notes_on_the_results": {"notes": ["At Mg1, Mg2, Mg3 and Zn, a coarser mesh of k-points may change the gradient by up to a quarter, or by 0.04 × 10²¹ V/m² where it is small."]}, "run_times": {"this_property": ["r²SCAN single point with electric field gradients, 2 runs (8 atoms): 14 s (1,152 k-points) and 23 s (2,400 k-points) on 16 vCPUs (AMD EPYC)."]}}